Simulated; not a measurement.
{"material": "I4/mcm W₅Si₃(101) on P4/mmm CoPt(101)", "family": "joints between two conductors", "design": {"substrate": "CoPt", "film": "W5Si3", "fit": 1}, "method": "One abrupt interface between two stoichiometric slabs in vacuum, at 0 K, with the film strained to the substrate. Indices are on the axes of each space group's standard setting. Each crystal was relaxed beforehand in r²SCAN+rVV10 in VASP. The learned potential PET-MAD ranked its faces and endings, and with D3 chose the arrangement, and but for magnetic metals and some other magnets set the film's thinning and inner displacements and each slab's far face, which DFT holds as they are. r²SCAN+rVV10 in our DFT code (PAW, 480 eV, dipole correction) relaxed up to 6 Å on each side of the interface, and the same atoms of each slab alone, for up to three pairs of endings. The values are those of the pair with the highest work of separation less the cost of its two cuts, which is the potential's less what the bare slabs gain in DFT.", "check_against_measurements": {"summary": "The works were compared with published values for 30 pairs. The 6 pairs of solid elements, whose values rest on estimated surface energies, were 0.27 J/m² off (root mean square), but the 24 of a metal on a carbide, nitride or boride, mostly measured as liquid drops and then raised by 28% (the median by which the solid metals' calculated surface energies exceed their liquids' measured surface tensions), were 1.3 J/m² too high on average, and their differences hardly beat predicting none (1.15 against 1.26 J/m²). The work functions of 41 faces, nearly all of elements, were 0.31 eV off, and 0.11 eV too low on average. Works between other compounds, and the distance, are unchecked. About a fifth of the library was added after this comparison: most of its magnets, ordered alloys and semimetals, every crystal of over 24 atoms, and those with Pr, Nd or a noble gas.", "properties": {"work of separation": {"bar": "missed, with an error in a change of 1.18 J/m², against a bar of 0.45 and 1.44 for predicting no change", "least_change_taken_as_resolved": "1.45 J/m²"}, "contact potential": {"bar": "missed, with an error in a change of 0.41 eV, against a bar of 0.30 and 0.82 for predicting no change", "least_change_taken_as_resolved": "0.45 eV"}}}, "warnings": ["Nothing tests how far the two crystals would react in time, or whether this interface could be grown. Other faces, endings or oxygen contents can give very different values."], "substrate": {"formula": "CoPt", "space_group": "P4/mmm", "lattice_lengths_A": [2.672, 2.672, 3.711], "face": "(101)", "cells_in_the_ending": 1, "outer_planes_before_relaxing": "CoPt, CoPt at 2.2 Å", "on_the_relaxed_bare_face": "each element's outermost atom lies at a depth of 0.0 Å for Pt and 0.1 Å for Co", "bare_work_function_eV": 5.11}, "film": {"formula": "W5Si3", "space_group": "I4/mcm", "lattice_lengths_A": [9.595, 9.595, 4.925], "face": "(101)", "cells_in_the_ending": 1, "outer_planes_before_relaxing": "W, WSi at 0.5 Å, W₂Si at 0.8 Å, Si at 1.1 Å", "on_the_relaxed_bare_face": "each element's outermost atom lies at a depth of 0.0 Å for Si and 0.0 Å for W", "note": "The lattice lengths are the unstrained crystal's, and the bare levels the strained film's.", "bare_work_function_eV": 4.82}, "fit": "1 cell of W₅Si₃(101) on 4 of CoPt(101), with [11-1] along [1-2-1], in 48.9 Å² and 96 atoms; the film is strained by −0.9% and −4.7% in the plane and +2.9% along its normal", "values": {"work_of_separation_J_per_m2": 4.25, "shortest_distance_across_A": 2.38, "contact_potential_eV": -0.29}, "standard_errors": {}, "definitions": {"work_of_separation_J_per_m2": "The energy to part the interface into two relaxed slabs, with the film still strained.", "shortest_distance_across_A": "The shortest distance between an atom of the substrate and one of the film.", "contact_potential_eV": "The film's work function less the substrate's, on the bare faces that join."}, "search": ["the learned potential PET-MAD, with D3's dispersion, relaxed 48 placings of 3 pairs of endings, and has a work of separation of 5.07 J/m² for this one", "CoPt ends, before relaxing and in one cell of its face, in CoPt, CoPt at 2.2 Å", "W₅Si₃ ends, before relaxing and in one cell of its face, in W, WSi at 0.5 Å, W₂Si at 0.8 Å, Si at 1.1 Å", "CoPt's (101) is (111) on the fcc-like axes that are often used for it", "the potential has no spin, and was given Ni in place of Co", "in the search, ferromagnetic CoPt kept its bulk's structure throughout"], "other_endings": ["in the same DFT with W₅Si₃ ending in WSi, W₂Si at 0.4 Å, Si at 0.7 Å, W at 1.1 Å, which ranks 0.28 J/m² behind: contact potential −0.44 eV and work of separation 4.31 J/m², with a bare work function of 4.67 eV for W₅Si₃ and Si–Co nearest across (its joined cell's furthest atom, of Si, moved 0.31 Å)", "in the same DFT with W₅Si₃ ending in W, W at 0.7 Å, WSi at 1.2 Å, W₂Si at 1.5 Å, which ranks 0.41 J/m² behind: contact potential −0.74 eV and work of separation 4.17 J/m², with a bare work function of 4.36 eV for W₅Si₃ and Si–Pt nearest across (its joined cell's furthest atom, of Co, moved 0.77 Å)"], "bonding": "shortest distance across 2.38 Å (Si–Co, the film's atom first); contacts within 1.17 times their covalent radii and 0.7 Å of both atoms' shortest: Si–Co 10.2 per nm² at 2.38–2.77 Å, Si–Pt 8.2 per nm² at 2.43–2.67 Å, W–Co 10.2 per nm² at 2.53–3.01 Å, W–Pt 16.4 per nm² at 2.57–3.08 Å", "structure": {"cell_A": [[5.344, 4.573, 0.0], [-5.344, 4.573, 0.0], [0.0, 0.0, 38.4]], "symbols": "Co Pt Co Pt Co Pt Co Pt Co Pt Co Pt Co Pt Co Pt Co Pt Co Pt Co Pt Co Pt Co Pt Co Pt Co Pt Co Pt Co Pt Co Pt Co Pt Co Pt Co Pt Co Pt Co Pt Co Pt W Si W W Si W Si W W Si W W Si W Si W W Si W W Si W Si W W Si W W Si W Si W W Si W W Si W Si W W Si W W Si W Si W", "substrate_atoms": 48, "positions_from_the_learned_potential_A": [[-2.67, 5.91, 6.85], [4.01, 3.63, 6.85], [2.67, 2.9, 9.02], [-1.34, 5.19, 9.02], [2.67, 4.46, 11.19], [-1.34, 6.75, 11.19], [-2.67, 6.02, 13.36], [4.01, 3.74, 13.36], [2.67, 3.01, 15.52], [-1.34, 5.3, 15.52], [-2.67, 4.57, 17.69], [-1.34, 6.86, 17.69], [-0.0, 1.34, 6.85], [1.34, 3.63, 6.85], [-0.0, 2.9, 9.02], [-4.01, 5.19, 9.02], [-0.0, 4.46, 11.19], [1.34, 2.18, 11.19], [-0.0, 1.45, 13.36], [1.34, 3.74, 13.36], [-0.0, 3.01, 15.52], [-4.01, 5.3, 15.52], [0.0, 0.0, 17.69], [1.34, 2.29, 17.69], [-0.0, 5.91, 6.85], [-4.01, 3.63, 6.85], [-0.0, 7.47, 9.02], [1.34, 5.19, 9.02], [0.0, 9.04, 11.19], [1.34, 6.75, 11.19], [-0.0, 6.02, 13.36], [-4.01, 3.74, 13.36], [-0.0, 7.58, 15.52], [1.34, 5.3, 15.52], [0.0, 4.57, 17.69], [1.34, 6.86, 17.69], [2.67, 5.91, 6.85], [-1.34, 3.63, 6.85], [-2.67, 2.9, 9.02], [4.01, 5.19, 9.02], [-2.67, 4.46, 11.19], [-1.34, 2.18, 11.19], [2.67, 6.02, 13.36], [-1.34, 3.74, 13.36], [-2.67, 3.01, 15.52], [4.01, 5.3, 15.52], [2.67, 4.57, 17.69], [-1.34, 2.29, 17.69], [1.57, 1.56, 31.55], [2.18, 6.51, 31.4], [2.76, 4.03, 31.09], [0.45, 8.3, 31.19], [0.26, 3.66, 31.46], [-2.13, 4.23, 30.77], [-1.26, 6.5, 31.44], [-0.88, 1.54, 30.38], [0.4, 5.55, 29.72], [-4.19, 5.04, 29.16], [1.64, 2.82, 29.05], [-0.8, 8.0, 29.01], [-0.76, 3.5, 28.84], [-3.23, 2.8, 28.72], [2.59, 5.02, 28.55], [-1.99, 5.54, 28.07], [-0.7, 1.42, 27.47], [0.09, 6.51, 27.1], [0.55, 4.16, 26.78], [3.46, 3.48, 26.7], [-1.89, 3.48, 26.65], [-4.34, 4.15, 26.54], [1.48, 1.94, 26.29], [2.23, 6.01, 25.9], [-1.8, 5.52, 25.2], [4.3, 5.02, 24.82], [-0.56, 2.81, 24.56], [2.34, 3.47, 24.42], [-3.01, 3.47, 24.43], [-0.1, 7.36, 24.34], [0.37, 5.02, 24.04], [-4.21, 5.53, 23.64], [2.44, 6.0, 22.96], [-2.22, 6.52, 22.5], [-1.69, 4.16, 22.36], [1.22, 3.57, 22.11], [1.23, 8.03, 22.2], [4.19, 4.13, 22.16], [-0.67, 1.95, 21.96], [-0.0, 6.02, 21.47], [-4.02, 5.43, 20.69], [1.51, 5.22, 19.57], [-2.77, 2.94, 20.09], [-0.05, 3.29, 19.84], [0.1, 7.82, 19.6], [2.83, 2.99, 19.94], [-1.63, 5.21, 19.58], [4.08, 5.33, 19.75]], "relaxed_positions_A": [[-2.67, 5.91, 6.85], [4.01, 3.63, 6.85], [2.67, 2.9, 9.02], [-1.34, 5.19, 9.02], [2.67, 4.46, 11.19], [-1.34, 6.75, 11.19], [-2.67, 6.01, 13.34], [4.0, 3.72, 13.36], [2.66, 2.97, 15.52], [-1.34, 5.24, 15.51], [-2.76, 4.49, 17.65], [-1.34, 6.78, 17.67], [0.0, 1.34, 6.85], [1.34, 3.63, 6.85], [0.0, 2.9, 9.02], [-4.01, 5.19, 9.02], [0.0, 4.46, 11.19], [1.34, 2.18, 11.19], [-0.01, 1.44, 13.34], [1.33, 3.73, 13.35], [0.03, 2.98, 15.53], [-4.01, 5.33, 15.5], [0.01, -0.11, 17.52], [1.31, 2.12, 17.93], [0.0, 5.91, 6.85], [-4.01, 3.63, 6.85], [0.0, 7.47, 9.02], [1.34, 5.19, 9.02], [0.0, 9.04, 11.19], [1.34, 6.75, 11.19], [-0.01, 6.0, 13.34], [-4.02, 3.74, 13.34], [0.0, 7.55, 15.48], [1.33, 5.3, 15.49], [0.08, 4.5, 17.6], [1.35, 6.8, 17.73], [2.67, 5.91, 6.85], [-1.34, 3.63, 6.85], [-2.67, 2.9, 9.02], [4.01, 5.19, 9.02], [-2.67, 4.46, 11.19], [-1.34, 2.18, 11.19], [2.68, 6.01, 13.34], [-1.34, 3.73, 13.34], [-2.71, 2.99, 15.46], [4.0, 5.3, 15.5], [2.66, 4.44, 17.63], [-1.37, 2.36, 17.66], [1.53, 1.59, 31.65], [2.14, 6.54, 31.5], [2.72, 4.06, 31.2], [0.41, 8.32, 31.3], [0.22, 3.68, 31.57], [-2.17, 4.25, 30.87], [-1.3, 6.52, 31.54], [-0.92, 1.56, 30.48], [0.36, 5.58, 29.82], [-4.23, 5.06, 29.26], [1.6, 2.85, 29.16], [-0.84, 8.02, 29.11], [-0.8, 3.53, 28.95], [-3.27, 2.82, 28.83], [2.55, 5.04, 28.66], [-2.04, 5.56, 28.17], [-0.74, 1.44, 27.57], [0.05, 6.54, 27.2], [0.51, 4.18, 26.88], [3.41, 3.5, 26.8], [-1.93, 3.5, 26.75], [-4.38, 4.17, 26.65], [1.44, 1.97, 26.39], [2.19, 6.03, 26.0], [-1.84, 5.55, 25.31], [4.26, 5.04, 24.92], [-0.58, 2.83, 24.65], [2.29, 3.5, 24.49], [-3.05, 3.49, 24.52], [-0.13, 7.39, 24.45], [0.32, 5.04, 24.1], [-4.23, 5.55, 23.75], [2.43, 6.02, 23.08], [-2.22, 6.55, 22.56], [-1.69, 4.17, 22.46], [1.21, 3.58, 22.16], [1.19, 8.07, 22.27], [4.14, 4.19, 22.28], [-0.72, 1.97, 21.9], [0.03, 6.03, 21.59], [-4.01, 5.44, 20.74], [1.64, 5.22, 19.68], [-2.72, 2.92, 20.22], [-0.04, 3.39, 19.87], [0.17, 7.78, 19.62], [2.96, 3.02, 20.05], [-1.65, 5.23, 19.63], [4.24, 5.31, 19.63]], "largest_force_eV_per_A": 0.062}, "run_times": ["structure search with the learned potential PET-MAD and D3 (96 atoms): 174 s on 16 vCPUs (Intel Xeon).", "r²SCAN+rVV10 relaxation of a slab in our DFT code, 7 runs (48 to 96 atoms): 48 to 2,691 s each on 16 vCPUs (AMD EPYC, Intel Xeon).", "r²SCAN+rVV10 single point of a slab in our DFT code, 3 runs (96 atoms): 885 to 1,186 s each on 60 vCPUs (Intel Xeon).", "r²SCAN+rVV10 single point of a slab in our DFT code, 4 runs (48 atoms): 94 to 112 s each on 16 vCPUs (AMD EPYC, Intel Xeon)."]}